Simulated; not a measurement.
{"formula": "Rh2Al8Si", "space_group": "C2/m", "property": "relaxed structure and formation energy", "method": {"name": "r²SCAN", "program": "dft", "known_error": "On alloys and other crystals with few anions or none in our tests, it missed measured formation enthalpies by 0.05 eV per atom and volumes by 1.5% on average. Its competing phases and elements may have used any of our builds. Put on one zero, their energies agreed within 0.13 meV per atom in nine of ten, but about one magnetic run in fifty ended in another state."}, "notes": ["A learned potential took the relaxation's first steps, and DFT finished it. No distortion of lower symmetry was looked for, except any that an order of spins or orbitals brings, so the crystal may be unstable against one.", "The hull is built from a list of measured and predicted phases of these elements, in the same method. Most of those were relaxed by a learned potential and then loosely by DFT, which in a few left the potential's cell as it was.", "In our tests the cohesive energies of 22 transition metals missed by 0.4 eV per atom on average, and a compound carries its elements' errors in proportion.", "The states at the Fermi level are averaged over about 0.1 eV.", "A label such as Al1 counts that element's sites, in the structure's order.", "The formation energy is relative to fcc Rh, fcc Al and diamond Si.", "Our list of phases has no other structure of this formula, so none was compared."], "values": {"formation_energy_eV_per_atom": -0.443, "energy_above_hull_meV_per_atom": 72, "cohesive_energy_eV_per_atom": 4.47, "band_gap_eV": 0.0, "states_at_fermi_level_per_eV_per_atom": 0.22, "unenhanced_sommerfeld_coefficient_mJ_per_K2_per_mol_of_atoms": 0.51, "density_g_per_cm3": 4.46, "volume_Å3_per_atom": 15.22, "magnetic_order": "none", "dimensions_of_bonding": 3, "is_polar": false, "nearest_neighbours_Å": {"Al–Al": 2.43, "Rh–Al": 2.51, "Al–Si": 2.54}, "neighbours": {"Rh": "10 Al at 2.51 to 2.71 Å", "Al1": "2 Rh at 2.67 Å, 2 Si at 2.74 Å and 9 Al at 2.83 to 3.25 Å", "Al2": "6 Al (2 at 2.43, 2 at 2.90 and 2 at 2.97 Å), 2 Rh at 2.51 Å and 2 Si at 2.54 and 3.09 Å", "Al3": "9 Al (2 at 2.53 to 2.58 and 7 at 2.90 to 3.25 Å), 3 Rh (1 at 2.57, 1 at 2.68 and 1 at 2.71 Å) and 1 Si at 2.86 Å", "Si": "12 Al at 2.54 to 3.09 Å [distorted icosahedron]"}, "lowest_mixture_of_other_formulas": [{"formula": "Rh2Al9", "space_group": "P2_1/c", "share_of_atoms": 0.75, "formation_energy_eV_per_atom": -0.517, "structure_is_from": "the Materials Project"}, {"formula": "Rh2Al5", "space_group": "P6_3/mmc", "share_of_atoms": 0.159, "formation_energy_eV_per_atom": -0.797, "structure_is_from": "the Materials Project"}, {"formula": "Si", "share_of_atoms": 0.091}], "energy_above_that_mixture_meV_per_atom": 72}, "structure": {"cell": {"a": 6.941, "b": 13.929, "c": 4.703, "beta": 132.56}, "sites": [["Rh", "4g", 0, 0.3424, 0], ["Al", "4h", 0, 0.1016, 0.5], ["Al", "4i", 0.4398, 0, 0.6899], ["Al", "8j", 0.2473, 0.3169, 0.7513], ["Si", "2a", 0, 0, 0]], "relaxed_in": "r²SCAN", "before_relaxation": {"source": "a calculated one from the Alexandria database", "space_group": "C2/m", "cell": {"a": 6.971, "b": 14.13, "c": 4.763, "beta": 133.03}, "sites": [["Rh", "4g", 0, 0.343, 0], ["Al", "4h", 0, 0.1004, 0.5], ["Al", "4i", 0.4444, 0, 0.695], ["Al", "8j", 0.2479, 0.3158, 0.7514], ["Si", "2a", 0, 0, 0]]}}, "notes_on_the_results": {"notes": ["No moments survive from a start with parallel spins."]}, "run_times": {"relaxation_and_ground_state": ["The learned potential PET-MAD, first guess at the structure, which DFT may not use (11 atoms): 13 s on 4 vCPUs (AMD EPYC).", "r²SCAN single point, 2 runs (11 atoms): 7 s (192 k-points, light settings) and 9 s (60 k-points, spin-polarised) on 4 vCPUs (AMD EPYC).", "r²SCAN single point, 2 runs (11 atoms): 6 s (192 k-points, spin-polarised, light settings) and 8 s (540 k-points) on 16 vCPUs (AMD EPYC).", "r²SCAN relaxation, 2 runs (11 atoms, 6 steps): 10 s (240 k-points) and 12 s (540 k-points) on 16 vCPUs (AMD EPYC).", "r²SCAN single point with band energies (11 atoms, 288 k-points, bands at 348 k-points): 8 s on 16 vCPUs (AMD EPYC).", "Together these used 14 vCPU-minutes."]}}